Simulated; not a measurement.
{"formula": "CaPd3As", "space_group": "Imma", "property": "plasma frequency and Fermi velocity", "method": {"name": "r²SCAN", "program": "The DFT code and BoltzTraP2 26.3.1", "known_error": "In our tests on 28 metals, its plasma frequencies missed the measured ones by 13% in the median and were mostly too high, most of all in the magnets Fe and FeSn, at 1.7 and 2.6 times the measured."}, "notes": ["BoltzTraP2 interpolated the bands from 1337 irreducible k-points. The sums over the Fermi surface are at 300 K, without spin–orbit coupling. The plasma frequency is Drude's, unscreened. All electrons are taken to have one mean free path λ, which isn't calculated. Correlations that make electrons heavier are left out."], "structure": {"cell": {"a": 5.463, "b": 8.093, "c": 8.417}, "sites": [["Ca", "4e", 0, 0.25, 0.4947], ["Pd", "4e", 0, 0.25, 0.8384], ["Pd", "8g", 0.25, 0.0411, 0.25], ["As", "4a", 0, 0, 0]], "relaxed_in": "r²SCAN", "starting_structure": "a calculated one from the Alexandria database"}, "values": {"plasma_frequency_eV": 3.61, "rms_fermi_velocity_1e5_m_per_s": 5.48, "resistivity_times_mean_free_path_1e-16_ohm_m2": 22.3, "lowest_plasma_frequency_eV": 3.48, "highest_plasma_frequency_eV": 3.74, "resistivity_times_mean_free_path_along_best_axis_1e-16_ohm_m2": 18.8, "resistivity_times_mean_free_path_along_worst_axis_1e-16_ohm_m2": 24.9}, "ground_state": {"method": "r²SCAN", "program": "dft", "energy_above_hull_meV_per_atom": 80, "magnetic_order": "none"}, "notes_on_the_results": {"notes": ["The plasma frequency is 3.74 eV along b, 3.62 along c and 3.48 along a, with a root mean square of 3.61. On their own k-mesh, these sums have 0.31 states per eV and atom at the Fermi level.", "The resistivity times λ is 18.8 × 10⁻¹⁶ Ω m² along b, 24.1 along a and 24.9 along c, with a harmonic mean of 22.3."]}, "run_times": {"this_property": ["r²SCAN single point with band energies (10 atoms, 256 k-points, bands at 72 k-points): 27 s on 4 vCPUs (Intel Xeon).", "r²SCAN single point with band energies, 7 runs (10 atoms, 256 k-points): from 17 s (bands at 195 k-points) to 30 s (bands at 320 k-points) on 16 vCPUs, summing to 2.5 min.", "BoltzTraP2, band interpolation and Boltzmann transport, 4 runs (10 atoms, 5 bands): from 5 s (72 irreducible k-points) to 11 s (1,337 irreducible k-points) on 4 vCPUs (AMD EPYC), summing to 29 s.", "Together these used 45 vCPU-minutes."]}}